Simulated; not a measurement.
{"formula": "CaB2C2", "space_group": "I4/mcm", "property": "lattice thermal conductivity", "of": {"temperature_K": 600}, "method": {"name": "the phonons' Boltzmann equation with three-phonon, four-phonon and isotope scattering, and wave-like tunnelling between branches, on forces from r²SCAN", "program": "The DFT code, phono3py 4.13 and FourPhonon 1.3, with our own scripts for the force constants", "known_error": "In our test of r²SCAN near 300 K on 44 crystals that are bonded in three dimensions, it lay typically 13% above single crystals' measured values and 50% above polycrystals', and one in ten was off by a factor of 2."}, "notes": ["The crystal is taken as perfectly ordered, and any mixing of its elements on one kind of site, as in a solid solution, would usually lower the conductivity, and greatly if their masses differ widely.", "The conductivity is a mean over directions, for the perfect lattice as it is at 0 K, whether or not that survives to this temperature.", "The force constants were fitted to the forces in 82 randomly displaced supercells, with Born charges found by perturbation theory with r²SCAN.", "The strongest bonds set the cubic forces' share, which says little of a loosely held atom.", "The carriers' medians are weighted by the heat that each mode carries, and that of the free path needn't be the product of the other two. These medians follow whichever modes still carry the heat, so more scattering can raise them.", "The carriers' speed along a direction is only its part that way, and the figures that name no direction are of the mean.", "Branches are counted from the lowest at each wavevector.", "The phonons' mesh has 810 wavevectors, and a listed mode's share of the heat is that of all its equivalent wavevectors together. The modes nearest Γ also stand for the longer waves that the mesh misses, so their shares, and those of the lowest frequencies, depend on the mesh.", "Tunnelling between branches is in the conductivity, and is left out of the shares of the heat and of the medians.", "The grains' walls are taken to scatter every phonon. The values by axis within one grain have the bulk crystal's tunnelling.", "Wavevectors q are in the reciprocal axes of the conventional cell."], "values": {"conductivity_W_per_m_K": 20, "conductivity_by_axis_W_per_m_K": {"a": 26, "b": 26, "c": 6.6}, "isotopically_pure_conductivity_W_per_m_K": 21, "conductivity_in_100_nm_grains_W_per_m_K": 17, "conductivity_by_axis_within_one_100_nm_grain_W_per_m_K": {"a": 23, "b": 23, "c": 5.0}, "frequency_below_which_heat_is_carried_in_100_nm_grains_cm-1": {"50%": 339, "90%": 756}, "percent_of_heat_by_the_lowest_three_branches_in_100_nm_grains": 28, "lattice_thermal_diffusivity_mm2_per_s": 6.2, "isochoric_heat_capacity_MJ_per_m3_K": 3.18, "heat_carriers": {"median_free_path_nm": 9.5, "median_speed_km_per_s": 6.8, "median_lifetime_ps": 1.7, "percent_of_heat_capacity_that_carries_half_the_heat": 7.2}, "heat_carriers_along_the_best_direction": {"median_speed_km_per_s": 6.3, "median_lifetime_ps": 1.5, "percent_of_heat_capacity_that_carries_half_the_heat": 3.8}, "heat_carriers_along_the_worst_direction": {"median_speed_km_per_s": 3.6, "median_lifetime_ps": 3.5, "percent_of_heat_capacity_that_carries_half_the_heat": 0.68}, "frequency_below_which_heat_is_carried_cm-1": {"50%": 317, "90%": 744}, "percent_of_heat_by_frequency_cm-1": {"0 to 100": 13, "100 to 200": 22, "200 to 300": 14, "300 to 400": 16, "400 to 500": 4, "500 to 600": 7, "600 to 700": 9, "700 to 800": 10, "800 to 900": 3, "over 900": 3}, "percent_of_heat_by_branch": {"1": 8, "2": 13, "3": 13, "4": 1, "5": 1, "6": 1, "7 to 30": 62}, "modes_that_carry_the_most_heat": [{"branch": 2, "at": "q = (1/9, 0, 0)", "equivalent_wavevectors": 4, "frequency_cm-1": 61, "speed_km_per_s": 8.5, "lifetime_ps": 20, "percent_of_heat": 2.3}, {"branch": 3, "at": "q = (1/9, 0, 0)", "equivalent_wavevectors": 4, "frequency_cm-1": 86, "speed_km_per_s": 12, "lifetime_ps": 8.0, "percent_of_heat": 1.7}, {"branch": 3, "at": "q = (1/9, 0, 1/5)", "equivalent_wavevectors": 8, "frequency_cm-1": 99, "speed_km_per_s": 9.9, "lifetime_ps": 4.6, "percent_of_heat": 1.6}, {"branch": 3, "at": "q = (1/9, 1/9, 1/5)", "equivalent_wavevectors": 8, "frequency_cm-1": 136, "speed_km_per_s": 10, "lifetime_ps": 4.9, "percent_of_heat": 1.4}, {"branch": 3, "at": "q = (0, 0, 1/5)", "equivalent_wavevectors": 2, "frequency_cm-1": 68, "speed_km_per_s": 7.3, "lifetime_ps": 22, "percent_of_heat": 1.4}, {"branch": 2, "at": "q = (1/9, 0, 1/5)", "equivalent_wavevectors": 8, "frequency_cm-1": 74, "speed_km_per_s": 7.4, "lifetime_ps": 6.7, "percent_of_heat": 1.3}, {"branch": 1, "at": "q = (1/9, 0, 1/5)", "equivalent_wavevectors": 8, "frequency_cm-1": 69, "speed_km_per_s": 5.9, "lifetime_ps": 9.5, "percent_of_heat": 1.1}, {"branch": 2, "at": "q = (2/9, 1/9, 1/5)", "equivalent_wavevectors": 16, "frequency_cm-1": 115, "speed_km_per_s": 6.8, "lifetime_ps": 4.7, "percent_of_heat": 1.1}], "heat_capacity_weighted_anharmonic_linewidth_percent_of_frequency": 1.2, "cubic_forces_at_classical_thermal_displacements_percent_of_harmonic": 17, "four_phonon_percent_of_heat_carrying_phonons_scattering": 12, "tunnelling_percent_of_conductivity": 3}, "structure": {"cell": {"a": 5.346, "c": 7.391}, "sites": [["Ca", "4a", 0, 0, 0.25], ["B", "8h", 0.1385, 0.6385, 0], ["C", "8h", 0.3404, 0.8404, 0]], "relaxed_in": "r²SCAN", "starting_structure": "a calculated one from the Materials Project"}, "ground_state": {"method": "r²SCAN", "program": "dft", "energy_above_hull_meV_per_atom": 0, "magnetic_order": "none"}, "notes_on_the_results": {"notes": ["The conductivity would be 17% higher without four-phonon scattering, and 2% lower in the relaxation-time approximation.", "Our own correction for the longest sound waves, which phono3py's mesh samples poorly, gives 5% of the conductivity.", "Tunnelling isn't calculated again for the mean values without four-phonon scattering, with one isotope of each element and in grains, but is held at 0.65 W/(m K).", "By the fitted force constants, the lowest optical mode at Γ is 210 cm⁻¹, moving the atoms mostly perpendicular to c, with 96% of its kinetic energy on Ca; and the lowest mode of the waves that double the cell, at q = (1/2, 1/2, 0), is 159 cm⁻¹, with 55% of its kinetic energy on Ca, 25% on C and 20% on B.", "A separate calculation of its harmonic spectrum, by frozen waves, found no imaginary mode at its own wavevectors.", "The remaining notes are on the crystal's structure and ground state.", "At its size, the gap in r²SCAN is typically 20 to 40% too narrow, by our tests, and can be under half the real one."]}, "run_times": {"this_property": ["Drawing of randomly displaced supercells: 2 s on 4 vCPUs (Intel Xeon).", "r²SCAN single point, 38 runs: from 6 s (40 atoms, 18 k-points) to 16 s (30 atoms, 45 k-points) on 16 vCPUs (AMD EPYC), summing to 5.6 min.", "r²SCAN single point, 48 runs: from 7 s (30 atoms, 18 k-points) to 18 s (50 atoms, 9 k-points) on 4 vCPUs (AMD EPYC), summing to 9.3 min.", "r²SCAN DFPT permittivity and Born charges with their ground state (10 atoms, 192 k-points, 9×9×9 k-mesh for the density and further k-points of its own for the field's response): 20 s on 16 vCPUs (AMD EPYC).", "phono3py and FourPhonon, phonon Boltzmann transport with three-phonon scattering and randomly sampled four-phonon processes, after a fit of force constants to given forces (10 atoms, 810 three-phonon q-points): 2.9 min on 16 vCPUs (Intel Xeon).", "Together these used 3.0 vCPU-hours."]}}